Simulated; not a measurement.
{"formula": "C12H4F6", "space_group": "C2/c", "property": "lattice thermal conductivity", "of": {"temperature_K": 300}, "method": {"name": "the phonons' Boltzmann equation with three-phonon, four-phonon and isotope scattering, and wave-like tunnelling between branches, on forces from r²SCAN+rVV10", "program": "The DFT code, phono3py 4.13 and FourPhonon 1.3, with our own scripts for the force constants", "known_error": "Our test against measurement left out runs that failed such a check."}, "notes": ["An element's sites are numbered in the order in which the structure lists them.", "Wavevectors q are in the reciprocal axes of the conventional cell.", "The remaining notes are on the crystal's structure and ground state.", "In a crystal of molecules, the gap in r²SCAN+rVV10 was typically 35 to 45% narrower than by G₀W₀ in our tests."], "caution": "Some of these results are doubtful; see the notes after them.", "structure": {"cell": {"a": 12.866, "b": 6.195, "c": 11.979, "beta": 110.64}, "sites": [["C", "8f", 0.0364, 0.0307, 0.2145], ["C", "8f", 0.0368, 0.197, 0.1362], ["C", "8f", 0.1014, 0.1977, 0.0654], ["C", "8f", 0.1082, 0.1405, 0.7184], ["C", "8f", 0.1678, 0.0187, 0.0729], ["C", "8f", 0.1744, 0.1524, 0.6494], ["H", "8f", 0.097, 0.328, 0.0039], ["H", "8f", 0.2281, 0.2893, 0.6545], ["F", "8f", 0.0332, 0.3623, 0.3744], ["F", "8f", 0.1131, 0.3032, 0.7934], ["F", "8f", 0.2276, 0.0086, 0.0011]], "relaxed_in": "r²SCAN+rVV10", "starting_structure": "a measured one from the Crystallography Open Database"}, "values": {"conductivity_W_per_m_K": null}, "ground_state": {"method": "r²SCAN+rVV10", "program": "dft", "energy_above_hull_meV_per_atom": 293, "magnetic_order": "none"}, "notes_on_the_results": {"notes": ["The conductivity isn't settled, since much of the heat would pass by tunnelling between modes, which this method overestimates in a crystal of weakly bound layers, chains or molecules.", "The solution itself came to 1.00 W/(m K), as a mean over directions. That and the figures below may be far off, and count as no values. The force constants were fitted to the forces in 70 randomly displaced supercells, with Born charges found by perturbation theory with r²SCAN.", "By direction, the solution came to 1.03 W/(m K) along a, 1.18 along b and 1.02 along c, and its principal values are 0.60, 1.18 and 1.23. The lowest lies 34° from the normal to a and b. The lowest isn't settled, since much of it is tunnelling between modes, which this method overestimates across weakly bound layers or chains. The middle principal value, 1.18, may be too high, since 72% of it is tunnelling between modes, which this method overestimates across weakly bound chains or molecules.", "The heat capacity is 1.86 MJ/(m³ K). In displacements as large as classical thermal motion's, the cubic forces are 12% of the harmonic ones. The strongest bonds set that figure, which says little of a loosely held atom. Over all the modes, most of which carry little heat, the phonons' widths are on average 5.7% of their frequencies, and would be 1.9% without four-phonon scattering. Four-phonon collisions make 18% of the scattering of those that carry the heat.", "Half of the heat is carried by phonons below 35 cm⁻¹, and nine tenths below 70, in a spectrum that reaches 3228 and whose widest gap runs from 1659 to 3207. Half is carried by free paths of over 8.2 nm, in modes that hold 0.59% of the heat capacity. Half is carried by phonons that are faster than 1.9 km/s, and half by those that live longer than 3.6 ps. These medians follow whichever modes still carry the heat, so more scattering can raise them.", "By frequency, in steps of 20 cm⁻¹ from zero, the shares of the heat are 3, 58, 25, 6, 3 and 1%, with 4% above 120. By branch, counted from the lowest at each wavevector, the first 6 carry 24, 22, 29, 5, 6 and 2%, and the other 126 together 12%.", "These are the 8 modes with the largest shares of the heat on this mesh of 90 wavevectors, each with its number of equivalent wavevectors, its frequency, speed and lifetime, and their joint share: branch 3 at q = (0, 0, 1/3), ×2, 35 cm⁻¹, 3.6 km/s, 7.4 ps, 8.5%; branch 3 at q = (1/3, 0, 0), ×2, 32 cm⁻¹, 3.6 km/s, 7.1 ps, 7.2%; branch 1 at q = (1/3, 0, −1/3), ×2, 20 cm⁻¹, 1.9 km/s, 13 ps, 4.3%; branch 3 at q = (0, 1/5, 0), ×2, 37 cm⁻¹, 3.2 km/s, 3.8 ps, 4.0%; branch 3 at q = (1/3, 1/5, 0), ×4, 48 cm⁻¹, 2.7 km/s, 3.3 ps, 3.6%; branch 2 at q = (0, 0, 1/3), ×2, 23 cm⁻¹, 2.3 km/s, 6.9 ps, 3.3%; branch 1 at q = (1/3, 0, 0), ×2, 19 cm⁻¹, 1.9 km/s, 11 ps, 3.1%; branch 2 at q = (1/3, 0, 0), ×2, 22 cm⁻¹, 2.2 km/s, 7.9 ps, 3.0%. The modes nearest Γ also stand for the longer waves that the mesh misses, so their shares, and those of the lowest frequencies, depend on the mesh. The four-phonon rates are sampled at random, so the lifetime and share of a mode that is scattered mostly that way can be far off.", "It would be 16% higher without four-phonon scattering, the same with one isotope of each element, and the same by relaxation times, which treat every collision as resisting the flow. Tunnelling between modes gives 57% of it, or 0.57 W/(m K), which is left out of the shares of the heat above. Our own correction for the longest sound waves, which phono3py's mesh samples poorly, gives 10% of the conductivity. In grains of 100 nm, whose walls scatter every phonon, it is 0.95 W/(m K), or 95% as much. That includes 0.57 W/(m K) of tunnelling, which was calculated again with the walls' scattering added to the modes' widths. Of the heat in those grains, tunnelling aside, half is carried below 35 cm⁻¹ and nine tenths below 74, and the lowest three branches carry 73%. Tunnelling isn't calculated again for the mean values without four-phonon scattering and with one isotope of each element, but is held at 0.57 W/(m K).", "By the fitted force constants, the lowest optical mode at Γ is 57 cm⁻¹, moving the atoms mostly along a, with 49% of its kinetic energy on F (33% on F2 and 10% on F3) and 49% on C (13% on C4 and 12% on C6); and the lowest mode of the waves that double the cell, at q = (0, 0, 1/2), is 33 cm⁻¹, with 53% of its kinetic energy on C and 45% on F (18% on F2 and 14% on F3). Under 40 cm⁻¹ the fit can be off by tens of cm⁻¹, and can hide a weak instability. A mode can be low because its atoms are heavy, so these shares needn't show which atom is held most loosely.", "At 300 K its phonons are strongly damped. Heat then also shifts their frequencies, which is left out, and can change the value by a third or more. The widths and the four-phonon share may be too high, and the conductivity too low, since the crystal has stiff bonds, with phonons up to 3228 cm⁻¹, and where such bonds swing, as in a molecular ion, this method can overstate four-phonon scattering. Hydrogen's zero-point motion is large, and its effect on the force constants is left out. In our test, r²SCAN gave LiH 1.5 times its measured conductivity, and NaH 3 times a pressed pellet's.", "A separate calculation of its harmonic spectrum, by frozen waves, found no imaginary mode at its own wavevectors.", "The remaining notes are on the crystal's structure and ground state.", "Its volume ends 5% smaller than in the measured structure from which it began. The calculation leaves out thermal and zero-point expansion."]}, "run_times": {"this_property": ["Drawing of randomly displaced supercells: 6 s on 4 vCPUs (AMD EPYC).", "r²SCAN+rVV10 single point, 74 runs: from 4 s (132 atoms, 2 k-points) to 19 s (220 atoms, 2 k-points) on 16 vCPUs, summing to 10 min.", "r²SCAN DFPT permittivity and Born charges with their ground state (44 atoms, 24 k-points, further k-points of its own for the field's response): 24 s on 16 vCPUs (Intel Xeon).", "phono3py and FourPhonon, phonon Boltzmann transport with three-phonon scattering and randomly sampled four-phonon processes, after a fit of force constants to given forces (44 atoms, 90 three-phonon q-points): 21 min on 16 vCPUs (AMD EPYC).", "Together these used 8.4 vCPU-hours."]}}